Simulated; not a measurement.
{"formula": "GeO2", "space_group": "P4_2/mnm", "property": "a dopant's or impurity's charge states, levels and formation energy", "of": {"defect": "Ga on Ge's site"}, "series": ["Guests on Ge's site in GeO2 (P4_2/mnm)", "Ga on Ge's site in different crystals"], "results": {"r²SCAN": {"method": {"name": "r²SCAN supercell at one k-point, searched from several starting structures in PBEsol, corrected for its size, and set against HSE06's band edges, with the energies of the states that are stable or nearly so from a larger supercell of 234 atoms", "program": "VASP 6.6.1 for the supercells and the alignment of the band edges, and our DFT code for the host's permittivities, gap in HSE06 and competing phases, with our own scripts for the search, the relaxations and the size correction", "known_error": "As it's run here, 23 levels of single acceptors were 0.20 eV from measured ones on average, or 48% of their mean depth, and mostly too deep. It gave no value for 1 more, which may be the harder ones. The tests of the method as it's run here weren't blind: the calculation, and our rules for which values count, were refined after results on those cases had been seen, though nothing was fitted to them. With earlier builds and no larger supercell, a blind test missed our pass mark on 15 acceptors, whose depths were 0.20 eV from measured ones on average (75% of the mean depth), and mostly too large. Localised holes have come out as much as 0.8 eV too deep, which for Zn in Ga₂O₃ was 108% of the measured depth. Formation energies were checked only for 8 interstitial 3d metals in Si, and were 0.43 eV (16%) from measured ones on average, and mostly too low.", "formation_energies": "They are VASP's, all lowered by 0.09 eV, which is our DFT code's difference from it on single points at a charge of −1, each with its own elements. That is because VASP's PAW files here are lighter."}, "values": {"host_band_gap_in_HSE06_eV": 3.76, "stable_charges": [0, -1], "further_charges_may_be_stable": true, "transition_levels": [{"charges": "0/-1", "rests_on": "the carrier's orbital in the distorted cell without it, which avoids self-interaction", "above_valence_band_eV": 0.66, "below_conduction_band_eV": 3.1, "kind": "hole localised at the defect"}], "formation_energy_with_fermi_level_at_valence_band_top_eV": {"0": 1.82, "-1": 2.48}, "formation_energy_with_fermi_level_in_mid_gap_eV": 0.6, "growth_for_these_energies": {"favours_the_defect": "most", "chemical_potentials_from_elements_at_0_K_eV": {"Ga": -3.57, "Ge": -3.25}, "in_equilibrium_with": ["O₂ gas at 1000 K and 1 bar", "solid Ga₂O₃ from the Materials Project"]}, "unpaired_electrons": {"0": 1, "-1": 0}, "capture_of_a_carrier": {"charge_before": 0, "captures": "electron", "zero_phonon_line_eV": 3.1, "relaxation_energy_eV": 1.03, "mean_phonon_energy_meV": 64, "huang_rhys_factor": 16.0, "classical_barrier_to_nonradiative_capture_eV": 1.05, "emission_peak_if_radiative_eV": 2.07, "emission_width_at_300_K_eV": 0.66}}, "bader_charges": {"method": "Bader's partition of r²SCAN's density in our DFT code, on VASP's structures and spins, in units of e. They are usually much smaller than formal charges.", "by_the_cell's_charge": {"−1": {"guest": 2.08, "atom_that_it_replaces": 2.61, "nearest_neighbours": [{"element": "O", "count": 6, "mean_charge": -1.32, "in_the_perfect_crystal": -1.3}]}}}, "second_code": {"method": "Our DFT code repeated the stable states in r²SCAN as single points on VASP's structures and spins, with its own PAW files and its own energies of the elements. It then searched each for a lower electronic state, with the spin free and the atoms held. The structures, the band edges, any change in a larger supercell and any hydrogen-like estimate are taken from the first calculation, so those aren't checked. For a localised carrier only the closed shell at its structure was repeated, since its energy is taken from that.", "levels_above_valence_band": {"(0/−1)": {"VASP_eV": 0.66, "dft_eV": 0.64, "difference_as_percent_of_the_gap": -0.4}}, "formation_energy_from_the_elements_in_mid_gap": {"VASP_eV": 0.38, "dft_eV": 0.28, "difference_as_percent": -24.0}, "search_by_charge": {"−1": "It found no state more than 0.05 eV lower."}}}, "HSE06": {"method": {"name": "HSE06 supercell at one k-point, with the atoms relaxed from where r²SCAN left them after a search in PBEsol, and corrected for its size, with r²SCAN's changes of energy in a larger supercell of 234 atoms", "program": "Our DFT code, after the semilocal runs in VASP 6.6.1, with our own scripts for the search, the relaxations and the size correction", "known_error": "As it's run here, 22 levels of single acceptors were 0.12 eV from measured ones on average, or 29% of their mean depth. It gave no value for 2 more, which may be the harder ones. The tests of the method as it's run here weren't blind: the calculation, and our rules for which values count, were refined after results on those cases had been seen, though nothing was fitted to them. It usually binds a localised hole less deeply than the study in r²SCAN does."}, "values": {"host_band_gap_eV": 3.78, "stable_charges": [0, -1], "further_charges_may_be_stable": true, "transition_levels": [{"charges": "0/-1", "above_valence_band_eV": 0.23, "below_conduction_band_eV": 3.55}], "capture_of_a_carrier": {"charge_before": 0, "captures": "electron", "zero_phonon_line_eV": 3.55, "relaxation_energy_eV": 1.29, "mean_phonon_energy_meV": 60, "huang_rhys_factor": 21.4, "classical_barrier_to_nonradiative_capture_eV": 0.98, "emission_peak_if_radiative_eV": 2.25, "emission_width_at_300_K_eV": 0.73}}}, "DD-RSH-CAM": {"method": {"name": "DD-RSH-CAM supercell at one k-point, with the atoms relaxed from where r²SCAN left them after a search in PBEsol, and from its own state with a further hole, and corrected for its size, with r²SCAN's changes of energy in a larger supercell of 234 atoms", "program": "Our DFT code, after the semilocal runs in VASP 6.6.1, with our own scripts for the search, the relaxations and the size correction", "known_error": "As it's run here, 20 levels of single acceptors were 0.53 eV from measured ones on average, or 122% of their mean depth, and mostly too deep. We count that as a miss. It gave no value for 4 more, which may be the harder ones. The tests of the method as it's run here weren't blind: the calculation, and our rules for which values count, were refined after results on those cases had been seen, though nothing was fitted to them. Localised holes have come out over 1 eV too deep, which for Li in MgO is over 150% of the measured depth."}, "values": {"host_band_gap_eV": 5.19, "stable_charges": [1, 0, -1], "further_charges_may_be_stable": true, "transition_levels": [{"charges": "+1/0", "above_valence_band_eV": 1.23, "below_conduction_band_eV": 3.97}, {"charges": "0/-1", "above_valence_band_eV": 1.43, "below_conduction_band_eV": 3.76}], "capture_of_a_carrier": {"charge_before": 0, "captures": "electron", "zero_phonon_line_eV": 3.76, "relaxation_energy_eV": 1.56, "mean_phonon_energy_meV": 59, "huang_rhys_factor": 26.3, "classical_barrier_to_nonradiative_capture_eV": 0.78, "emission_peak_if_radiative_eV": 2.21, "emission_width_at_300_K_eV": 0.79}}}}, "agreement": "The functionals r²SCAN, HSE06 and DD-RSH-CAM agree that this defect can turn negative (an acceptor level), but not on whether it can also turn positive (a donor level): in r²SCAN and HSE06 it is stable at a charge of 0 and −1; in DD-RSH-CAM at +1, 0 and −1. A level counts here however deep it is, and needn't dope the crystal. Further charges may be stable in each. The one level that can be compared is (0/−1): r²SCAN, HSE06 and DD-RSH-CAM put it 18%, 6% and 28% of the way up their gaps, and differ by 22% of the gap. These results aren't independent: the hybrids start from r²SCAN's structures and spins, from each other's, or from their own with a further hole, and try no other charge, and r²SCAN takes HSE06's band edges. At a charge of +1 their spins differ, with a net moment of 0 μB in r²SCAN, 0 μB in HSE06 and 2 μB in DD-RSH-CAM.", "formation_energy_from_the_elements_in_mid_gap": {"about": "The guest comes from its element at 0 K, and any atom that it replaces returns to its own, so no compound limits their chemical potentials. The Fermi level is in the middle of HSE06's gap, and each method has its own lowest charge there. The elements have r²SCAN's structures and magnetic orders in each method, but for weak moments and moves worth under 0.05 eV, and any change that r²SCAN found in a larger supercell is added in each, unless the notes on HSE06 say otherwise. Unless it's noted otherwise, the r²SCAN and rev-vdW-DF2 values are VASP's, shifted by our DFT code's difference from it on single points in r²SCAN. The HSE06 value comes from the same code and supercells as its levels, with no dispersion forces. The rev-vdW-DF2 value comes from single points in VASP on r²SCAN's structures and spins, at each charge within 0.5 eV of the lowest in r²SCAN. HSE06's and rev-vdW-DF2's formation energies haven't been checked against measurements.", "r²SCAN": {"program": "VASP, shifted towards our DFT code", "charge": -1, "energy_eV": 0.28}, "HSE06": {"program": "our DFT code", "charge": -1, "energy_eV": 0.31, "by_charge_with_fermi_level_at_valence_band_top_eV": {"0": 1.97, "−1": 2.2}}, "rev-vdW-DF2": {"program": "VASP, shifted towards our DFT code", "charge": -1, "energy_eV": 0.45}, "agreement": {"on_the_sign": "they agree", "spread_eV": 0.17, "spread_as_percent_of_the_mean_size": 49}}, "explaining_quantities": {"about": "These are for the first supercell, and the charges that came out stable, except those whose energy is only an estimate. Each functional relaxes from the last one's structure, and stops once it's predicted to gain under 8 meV more (16 in r²SCAN, after its first step), so distances may be a few hundredths of an Å off its own minimum, or still the last one's. One k-point can split bonds that should be equal, by as much as 6% for a soft centre in a narrow gap, and so a splitting of that size doesn't show a real distortion. A guest's move off its site may be false too. Orbitals are Kohn–Sham ones at the supercell's one k-point, which misses the band edges, and count from that functional's own valence-band top with no correction for the cell's charge, so they aren't transition levels. The nearest atoms needn't all be bonded.", "host_band_edges_on_r²SCAN's_structure_with_the_mean_potentials_aligned": {"r²SCAN": {"valence_band_top_eV": 0.0, "conduction_band_bottom_eV": 2.48}, "HSE06": {"valence_band_top_eV": -0.94, "conduction_band_bottom_eV": 2.82}}, "host_static_permittivity_in_r²SCAN_principal_values": [10.5, 14.3, 14.3], "r²SCAN": {"moments_and_shares": "within VASP's atomic spheres", "nearest_atoms_of_the_replaced_atom_Å": {"O": [1.88, 1.88, 1.88, 1.88, 1.9, 1.9]}, "by_charge": {"0": {"nearest_atoms_Å": {"O": [1.89, 1.92, 1.93, 1.94, 1.94, 2.03]}, "guest_off_its_site_Å": 0.08, "largest_move_of_a_host_atom_Å": 0.1, "percent_of_the_trapped_carrier_on_the_guest": 0}, "-1": {"no_atom_moved_in_this_functional": true, "nearest_atoms_Å": {"O": [1.93, 1.93, 1.94, 1.93, 1.95, 1.95]}, "guest_off_its_site_Å": 0.0, "largest_move_of_a_host_atom_Å": 0.06, "the_cell's_moment_μB": 0, "highest_filled_orbital": {"eV": -0.1, "percent_on_the_guest": 0}, "lowest_empty_orbital": {"eV": 3.59, "percent_on_the_guest": 1}}}}, "HSE06": {"moments_and_shares": "Hirshfeld's and Voronoi's, in our DFT code", "nearest_atoms_of_the_replaced_atom_Å": {"O": [1.88, 1.88, 1.88, 1.88, 1.91, 1.91]}, "by_charge": {"0": {"nearest_atoms_Å": {"O": [1.88, 1.93, 1.94, 1.95, 1.95, 2.06]}, "guest_off_its_site_Å": 0.11, "largest_move_of_a_host_atom_Å": 0.14, "the_cell's_moment_μB": 1, "moment_on_the_guest_μB": 0.01, "highest_filled_orbital": {"eV": -0.18, "percent_on_the_guest": 0}, "lowest_empty_orbital": {"eV": 1.17, "percent_on_the_guest": 0}}, "-1": {"nearest_atoms_Å": {"O": [1.94, 1.94, 1.94, 1.94, 1.97, 1.97]}, "guest_off_its_site_Å": 0.0, "largest_move_of_a_host_atom_Å": 0.07, "the_cell's_moment_μB": 0, "highest_filled_orbital": {"eV": -0.13, "percent_on_the_guest": 0}, "lowest_empty_orbital": {"eV": 4.93, "percent_on_the_guest": 0}}}}, "DD-RSH-CAM": {"moments_and_shares": "Hirshfeld's and Voronoi's, in our DFT code", "nearest_atoms_of_the_replaced_atom_Å": {"O": [1.87, 1.87, 1.87, 1.87, 1.92, 1.92]}, "by_charge": {"+1": {"nearest_atoms_Å": {"O": [1.86, 1.86, 1.94, 1.94, 2.08, 2.08]}, "guest_off_its_site_Å": 0.22, "largest_move_of_a_host_atom_Å": 0.15, "the_cell's_moment_μB": 2, "moment_on_the_guest_μB": 0.01, "highest_filled_orbital": {"eV": -0.22, "percent_on_the_guest": 0}, "lowest_empty_orbital": {"eV": 3.68, "percent_on_the_guest": 1}}, "0": {"nearest_atoms_Å": {"O": [1.87, 1.93, 1.94, 1.96, 1.96, 2.08]}, "guest_off_its_site_Å": 0.12, "largest_move_of_a_host_atom_Å": 0.16, "the_cell's_moment_μB": 1, "moment_on_the_guest_μB": 0.01, "highest_filled_orbital": {"eV": -0.18, "percent_on_the_guest": 0}, "lowest_empty_orbital": {"eV": 3.63, "percent_on_the_guest": 1}}, "-1": {"nearest_atoms_Å": {"O": [1.94, 1.94, 1.94, 1.94, 1.98, 1.98]}, "guest_off_its_site_Å": 0.0, "largest_move_of_a_host_atom_Å": 0.07, "the_cell's_moment_μB": 0, "highest_filled_orbital": {"eV": -0.14, "percent_on_the_guest": 0}, "lowest_empty_orbital": {"eV": 6.46, "percent_on_the_guest": 1}}}}}, "structure": {"host": {"relaxed_in": "r²SCAN", "relaxed_by": "our DFT code", "cell": {"a": 4.412, "c": 2.87}, "sites": [["Ge", "2a", 0, 0, 0], ["O", "4f", 0.3061, 0.3061, 0]], "starting_structure": "a measured one from the Crystallography Open Database"}, "defect_in_r²SCAN": {"supercell_vectors_Å": [[0.0, 8.823, -5.74], [8.823, 0.0, -5.74], [-8.823, 0.0, -5.74]], "the_16_nearest_atoms_from_the_guest_by_charge_Å": {"0": [["O", -0.84, 0.84, -1.47], ["O", -0.82, 0.82, 1.53], ["O", 0.92, -0.92, -1.43], ["O", -1.31, -1.43, 0.06], ["O", 1.43, 1.31, 0.06], ["O", 0.94, -0.94, 1.54], ["Ge", 0.05, -0.05, -2.82], ["Ge", -0.01, 0.01, 2.96], ["O", -3.01, 1.3, 0.04], ["O", -1.3, 3.01, 0.04], ["Ge", -2.15, 2.15, -1.4], ["Ge", -2.15, 2.15, 1.49], ["O", 3.1, -1.39, 0.06], ["O", 1.39, -3.1, 0.06], ["Ge", 2.26, 2.15, -1.38], ["Ge", -2.15, -2.26, -1.38]], "-1": [["O", 0.87, -0.88, 1.48], ["O", 0.87, -0.88, -1.48], ["O", -0.88, 0.88, -1.48], ["O", -0.88, 0.88, 1.48], ["O", 1.38, 1.38, 0.0], ["O", -1.38, -1.38, 0.0], ["Ge", 0.0, 0.0, -2.86], ["Ge", 0.0, 0.0, 2.86], ["O", 3.06, -1.35, 0.0], ["O", -1.35, 3.07, 0.0], ["O", -3.07, 1.35, 0.0], ["O", 1.35, -3.07, 0.0], ["Ge", 2.19, -2.19, -1.44], ["Ge", 2.19, -2.19, 1.44], ["Ge", -2.19, 2.19, 1.44], ["Ge", -2.19, 2.19, -1.44]]}}}, "notes": {"on all the methods": ["Charges from +1 to −1 were calculated, in a supercell of 96 atoms whose images lie 10.5 Å apart. There, at one mean-value k-point, away from Γ, VASP relaxed 16 defect structures with PBEsol, and then, with r²SCAN, the best at each charge that the defect held. A relaxation stops, often at its first step in the second functional, once it is predicted to gain under 4 meV more in the first or 8 meV in the second (16 after its first step), and that gain is counted. One that runs out of steps may have up to 50 meV left. The size correction (after Kumagai and Oba) uses a static permittivity of 10.5 to 14.3 by axis. Of the structures in PBEsol, 4 began from random distortions, at a charge of −1. Where PBEsol left other forms near the best there, the lowest few were relaxed in r²SCAN too. That stage found no clearly lower state that is counted.", "Only the nearest neighbours are listed, so longer bonds may be left out.", "Every value leaves out spin–orbit coupling, which in r²SCAN hardly changes the host's gap.", "The host was relaxed with its symmetry kept. On a coarser k-mesh that both codes took, VASP's gap with the supercell's PAW files differs from our DFT code's in HSE06 by −0.042 eV (−1.1%), and in DD-RSH-CAM by −0.134 eV (−2.6%). The conduction-band bottom is set by our DFT code's gap, so depths below it from VASP's cells would change by as much against VASP's own.", "DD-RSH-CAM's share of exact exchange comes from the electronic permittivity in r²SCAN, and wasn't made self-consistent. Fitted to the screening in the random-phase approximation on r²SCAN's bands, its inverse range is 1.53 Å⁻¹.", "The search can still miss a lower structure. In 91 settled defects of a random sample, twelve further random starting structures at each charge that they held lowered the least energy at some Fermi level by over 0.1 eV in 11, in r²SCAN's first supercell. The median of those falls was 0.4 eV (17% of the gap), and the largest 1.9 eV. Counting unstable charges too, 27 of 424 states fell by over 0.1 eV. This record's values include no such further random structures.", "To scale any error here, 0.1 eV is 2.7% of this crystal's gap in HSE06. The tests and other runs of ours that the methods' notes cite mostly used earlier builds of the programs."], "on r²SCAN": ["Aligned by the mean electrostatic potential, HSE06's valence-band top lies 0.94 eV below r²SCAN's, and its conduction-band bottom 0.34 eV above r²SCAN's, whose gap is 2.48 eV with the supercell's settings. Unless it is said below, a deep level stays put while those edges move, so its depth changes by that edge's shift.", "With r²SCAN, VASP also relaxed the states that are stable or nearly so in a larger supercell, of 234 atoms whose images lie 13.5 Å apart, and corrected them likewise. That changed their energies by 0.00 eV at 0 with the hole trapped and −0.01 eV at −1. The results include those changes, while the structures and the relaxation that follows a capture are the first cell's. Any other charge takes the change of the nearest one that was repeated without a trapped carrier. Counting from the valence-band top, the first cell alone gave (0/−1) at 0.66 eV.", "At the level (0/−1) the hole is localised on a single O (one with 1 Ga and 2 Ge neighbours). Its energy is taken from the orbital that it empties, in the distorted cell with that orbital filled, since r²SCAN would spread it out, and moves with the valence-band top from r²SCAN to HSE06. It isn't known whether the defect can turn positive, since no starting structure put a second hole into the first one's distortion.", "At a charge of −1, it has 6 O at 1.94 Å, where Ge had 6 O at 1.88 to 1.91 Å. At a charge of 0 the defect has the localised hole. 73% of its orbital is on one O. The O's 2 bonds to Ge, of 1.85 Å, lengthen by 0.10 Å, and its bond to Ga, of 1.93 Å, lengthens by 0.10 Å.", "At a charge of 0 the defect can capture an electron from the conduction-band bottom, which frees 3.10 eV. The atoms then move, by 1.7 amu^½ Å in mass-weighted distance, and give 1.03 eV to phonons, so the emission peaks at 2.07 eV. Of that relaxation, 0.33 eV is the correction for the cell's size, mostly for the ions' polarisation beyond it. The motion and its forces are only those within the cell. By the forces that set off that motion, the phonons' mean energy is 64 meV, and so the Huang–Rhys factor is 16. That makes the band 0.60 eV wide at half its height in the cold, and 0.66 eV at 300 K. The two states' parabolas cross 1.0 eV up, which is the classical barrier to capture without light. Any error in HSE06's gap passes into these energies. Stiff modes rule the phonons' mean energy, so the Huang–Rhys factor is a lower bound. In our tests of an earlier version of this method in GaN, emission peaks were 0.15 to 0.9 eV too low, or 4 to 26% of its gap.", "With the Fermi level at the valence-band top, the formation energy is 2.96 eV at a charge of +1. By these runs that charge is never stable, and in a larger cell the defect may not keep it.", "O₂ is taken as no richer than at 1000 K and 1 bar, and all else is at 0 K. With the Fermi level less than 1.27 eV below the conduction-band bottom its energy is below zero, so it would form until it had pushed the Fermi level back.", "HSE06 often makes so wide a gap too narrow, by a few tenths of an eV or, in the widest, by over 2 eV, so levels may lie further from one edge or both than is given, and one just inside the true gap may be missed. The edges' error also passes into the formation energies of charged states, and of those with a shallow or localised carrier.", "The chemical potentials rest on energies at 0 K in r²SCAN, by our DFT code, of the elements, the host and any competing phases, each relaxed within its symmetry and searched for lower magnetic states in small cells. Those phases were picked from lists of known and predicted crystals by earlier calculations and learned potentials' estimates, so one may have been missed. Unmeasured cells that seem to be only the host with a little of the guest weren't counted."], "on HSE06": ["Our DFT code then relaxed the perfect cell and three of the defect's structures in HSE06, on the same lattice. The perfect cell's atoms moved by up to 0.01 Å, which gained 0.04 eV, and the defect's structures were given the same moves beforehand. The valence-band top and the gap of 3.78 eV are HSE06's by our DFT code for the crystal's own cell, whose atoms were relaxed likewise, but on a k-mesh and with its symmetry kept. That widened the gap by 0.02 eV.", "At each structure's end our DFT code searched for a lower electronic state, with the net spin free. The atoms were held in that search, so it can miss a state that is lower only once they have moved. For the states that count it found none more than 0.03 eV lower.", "With r²SCAN, VASP also relaxed the states that are stable or nearly so in a larger supercell, of 234 atoms whose images lie 13.5 Å apart, and corrected them likewise. That changed their energies by 0.00 eV at 0 and −0.01 eV at −1. HSE06 wasn't run in that cell, and its energies at those charges are given the same changes. Any other charge takes the change of the nearest one that was repeated without a trapped carrier. Where its own hole is spread and not trapped, that state takes the change of the one without it.", "As the Fermi level rises through the gap, the defect's charge goes from 0 to −1. (0/−1) lies 0.23 eV above the valence-band top and 3.55 eV below the conduction-band bottom. No positive state was found to be stable in the gap (but no starting structure put a second hole into the first one's distortion).", "Counting from the valence-band top, the study from r²SCAN's energies, in HSE06's gap of 3.76 eV on r²SCAN's structure, has (0/−1) at 0.66 eV. That study's energy at a charge of 0 isn't plain r²SCAN's, whose self-interaction tends to spread a carrier. The trapped hole's energy is taken from its orbital, as calculated in the same structure without that carrier.", "At a charge of −1, it has 6 O at 1.94 to 1.97 Å, where Ge had 6 O at 1.87 to 1.92 Å. At a charge of 0, with one unpaired electron and 77% of the atoms' spin on one O, it has 6 O at 1.88 to 2.06 Å, where Ge had 6 O at 1.87 to 1.92 Å.", "At a charge of +1 it can rearrange, but the best such structure that was found misses being stable by 0.44 eV where it comes nearest: it has 6 O at 1.82 to 2.08 Å, where Ge had 6 O at 1.87 to 1.92 Å, and lies 0.3 Å off the site, and one O atom has moved 0.9 Å off its site, and two O have formed a bond of 1.48 Å.", "The defect's own relaxation in HSE06 gained 0.10 eV at +1, 0.03 eV at 0 and 0.01 eV at −1. With self-interaction taken out, the study in r²SCAN traps a hole 0.66 eV from the valence-band top, at a charge of 0. Methods can differ by half an eV or more on such a carrier, even on one structure.", "At a charge of 0 the defect can capture an electron from the conduction-band bottom, which frees 3.55 eV. The atoms then move, by 2.1 amu^½ Å in mass-weighted distance, and give 1.29 eV to phonons, so the emission peaks at 2.25 eV. Of that relaxation, 0.35 eV is the correction for the cell's size, mostly for the ions' polarisation beyond it. The motion and its forces are only those within the cell. By the forces that set off that motion, the phonons' mean energy is 60 meV, and so the Huang–Rhys factor is 21. That makes the band 0.66 eV wide at half its height in the cold, and 0.73 eV at 300 K. The two states' parabolas cross 0.98 eV up, which is the classical barrier to capture without light. Any error in HSE06's gap passes into these energies. Stiff modes rule the phonons' mean energy, so the Huang–Rhys factor is a lower bound. This hybrid's light, as it's calculated here, wasn't checked against measurement.", "HSE06 often makes so wide a gap too narrow, by a few tenths of an eV or, in the widest, by over 2 eV, so levels may lie further from one edge or both than is given, and one just inside the true gap may be missed.", "The search can miss holes that are trapped on separate anions, and the hybrid was given a further start for them only where its notes say so, on one choice of atoms. So a state with several holes may lie lower than any here, by some tenths of an eV or more, which would move or add levels on the valence band's side."], "on DD-RSH-CAM": ["Our DFT code then relaxed the perfect cell and four of the defect's structures in DD-RSH-CAM, on the same lattice. The perfect cell's atoms moved by up to 0.01 Å, which gained 0.12 eV, and the defect's structures were given the same moves beforehand. The valence-band top and the gap of 5.19 eV are DD-RSH-CAM's by our DFT code for the crystal's own cell, whose atoms were relaxed likewise, but on a k-mesh and with its symmetry kept. That widened the gap by 0.04 eV. DD-RSH-CAM's share of exact exchange falls from 100% at short range to 25% at long range, which is the inverse of the crystal's electronic permittivity, and is half way between at 0.3 Å.", "At each structure's end our DFT code searched for a lower electronic state, with the net spin free. The atoms were held in that search, so it can miss a state that is lower only once they have moved. For the states that count it found none more than 0.03 eV lower.", "At a charge of +1 the defect was also relaxed from this hybrid's state at a charge of 0, with a further hole put on another O nearby, which gave the state that counts, whose gain on relaxing is from there. It takes the larger supercell's change at 0, whatever is said of its own charge.", "With r²SCAN, VASP also relaxed the states that are stable or nearly so in a larger supercell, of 234 atoms whose images lie 13.5 Å apart, and corrected them likewise. That changed their energies by 0.00 eV at 0 and −0.01 eV at −1. DD-RSH-CAM wasn't run in that cell, and its energies at those charges are given the same changes. Any other charge takes the change of the nearest one that was repeated without a trapped carrier. Where its own hole is spread and not trapped, that state takes the change of the one without it.", "As the Fermi level rises through the gap, the defect's charge goes from +1 to 0, then −1. (+1/0) lies 1.23 eV above the valence-band top and 3.97 eV below the conduction-band bottom. (0/−1) lies 1.43 eV above the valence-band top and 3.76 eV below the conduction-band bottom.", "Counting from the valence-band top, the study from r²SCAN's energies, in HSE06's gap of 3.8 eV, has (0/−1) at 0.66 eV. That puts (0/−1) 3.10 eV below HSE06's conduction-band bottom. That study's energy at a charge of 0 isn't plain r²SCAN's, whose self-interaction tends to spread a carrier. The trapped hole's energy is taken from its orbital, as calculated in the same structure without that carrier.", "At a charge of −1, it has 6 O at 1.94 to 1.98 Å, where Ge had 6 O at 1.87 to 1.92 Å. At a charge of 0, with one unpaired electron and 86% of the atoms' spin on one O, it has 6 O at 1.87 to 2.08 Å, where Ge had 6 O at 1.87 to 1.92 Å. At a charge of +1, with two unpaired electrons and 86% of the atoms' spin on two O, it has 6 O at 1.86 to 2.08 Å, where Ge had 6 O at 1.87 to 1.92 Å.", "The defect's own relaxation in DD-RSH-CAM gained 0.67 eV at +1, 0.09 eV at 0 and 0.03 eV at −1. With self-interaction taken out, the study in r²SCAN traps a hole 0.66 eV from the valence-band top, at a charge of 0. Methods can differ by half an eV or more on such a carrier, even on one structure.", "At a charge of 0 the defect can capture an electron from the conduction-band bottom, which frees 3.76 eV. The atoms then move, by 2.5 amu^½ Å in mass-weighted distance, and give 1.56 eV to phonons, so the emission peaks at 2.21 eV. Of that relaxation, 0.36 eV is the correction for the cell's size, mostly for the ions' polarisation beyond it. The motion and its forces are only those within the cell. By the forces that set off that motion, the phonons' mean energy is 59 meV, and so the Huang–Rhys factor is 26. That makes the band 0.72 eV wide at half its height in the cold, and 0.79 eV at 300 K. The two states' parabolas cross 0.78 eV up, which is the classical barrier to capture without light. Any error in DD-RSH-CAM's gap passes into these energies. Stiff modes rule the phonons' mean energy, so the Huang–Rhys factor is a lower bound. This hybrid's light, as it's calculated here, wasn't checked against measurement.", "The charge 0 is stable by only 0.10 eV, which is within this method's error, so it may not be stable at all. In our tests on oxides of Zn, Cd or main-group metals, DD-RSH-CAM's gap was usually wider than the measured one, in nine of them by 0.7 eV on average. So this gap may be too wide, and levels may lie nearer one edge or both than is given.", "The search can miss holes that are trapped on separate anions, and the hybrid was given a further start for them only where its notes say so, on one choice of atoms. So a state with several holes may lie lower than any here, by some tenths of an eV or more, which would move or add levels on the valence band's side.", "A further hole began with its spin parallel to the others. "]}, "run_times": ["HSE06 single point, with a search for lower states, in our DFT code, 2 runs (96 atoms): 416 to 557 s each on 8 vCPUs (AMD EPYC, Intel Xeon).", "HSE06 relaxation, with a search for lower states, in our DFT code, 4 runs (96 atoms): 281 to 854 s each on 8 vCPUs (AMD EPYC, Intel Xeon).", "HSE06 band edges of the host in our DFT code (6 atoms): 5 s on 16 vCPUs (AMD EPYC).", "HSE06 relaxation of the host's own cell in our DFT code (6 atoms): 18 s on 8 vCPUs (AMD EPYC).", "HSE06 band edges of the host in our DFT code (6 atoms): 11 s on 8 vCPUs (AMD EPYC).", "DD-RSH-CAM single point, with a search for lower states, in our DFT code, 2 runs (96 atoms): 370 to 775 s each on 8 vCPUs (AMD EPYC, Intel Xeon).", "DD-RSH-CAM relaxation, with a search for lower states, in our DFT code, 5 runs (96 atoms): 439 to 3,147 s each on 8 vCPUs (AMD EPYC, Intel Xeon).", "DD-RSH-CAM band edges of the host in our DFT code (6 atoms): 8 s on 16 vCPUs (AMD EPYC).", "DD-RSH-CAM relaxation of the host's own cell in our DFT code (6 atoms): 23 s on 8 vCPUs (AMD EPYC).", "DD-RSH-CAM band edges of the host in our DFT code (6 atoms): 26 s on 8 vCPUs (AMD EPYC).", "HSE06 single point of a reference in our DFT code, 2 runs (2 to 4 atoms): 20 to 37 s each on 8 vCPUs (AMD EPYC).", "r²SCAN single point, with a search for lower states, in our DFT code, 3 runs (96 atoms): 150 to 431 s each on 8 vCPUs (Intel Xeon).", "r²SCAN single point of a reference in our DFT code, 2 runs (2 to 4 atoms): 4 s each on 8 vCPUs (AMD EPYC)."]}